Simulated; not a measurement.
{"formula": "Sc2Rh5GeB2", "space_group": "P4/mbm", "property": "orbital make-up of the electronic states", "method": {"name": "r²SCAN, with Löwdin's projections of the states", "program": "our DFT code", "known_error": "In our tests on 61 crystals, our DFT code and VASP agreed within 0.05 eV on a centre and 1 point on a share nine times in ten, but another choice of orbitals often changes a share by 10 to 60% of itself, and typically moves a centre by 0.1 eV, or by 0.3 for an early metal's d and 0.7 for a metal's p."}, "notes": ["Our DFT code projects the states on free atoms' orbitals, made orthogonal by Löwdin's method, and our own script averages over energy, so counts and shares are approximate.", "A shell's centre is the mean energy of the middle 80% of its filled states, over all its element's atoms, and its marks are the means around their 10% and 90% points. Its count includes its share of the bonds, so a formally empty shell has one too.", "Energies are from the Fermi level, and states are counted down to −12 eV, or −17 for Sc 3d, Ge 4s, Ge 4p and B 2p. A shell may have gaps between its marks, so its centre is a mean and needn't be a level. Weight in a distant band can pull a mark far out, and the centre too.", "Densities of states are of both spins, and are converged to about 5%, except beside narrow peaks and in dips. Those at the Fermi level are averaged over about 0.1 eV, so beside a steep edge they take in its tail.", "The rest of the states lies in shells that aren't named, such as most elements' outer s, or in no orbital, as between the atoms. Most metals' empty p shells aren't projected on, so their neighbours' counts and shares take in part of that weight.", "The d shell of Sc is wide enough to take in part of the neighbours' states, so its weight in the filled states and at the Fermi level can be too high."], "structure": {"cell": {"a": 9.141, "c": 3.144}, "sites": [["Sc", "4g", 0.1742, 0.6742, 0], ["Rh", "2c", 0, 0.5, 0.5], ["Rh", "8j", 0.0717, 0.2152, 0.5], ["Ge", "2a", 0, 0, 0], ["B", "4g", 0.3761, 0.8761, 0]], "relaxed_in": "r²SCAN", "starting_structure": "a calculated one from the Materials Cloud three-dimensional crystals database, as copied in the data set Massive Atomic Diversity"}, "values": {"filled_shells": {"Sc 3d": {"electrons_per_atom": 1.7, "centre_eV": -3.1, "lower_mark_eV": -6.4, "upper_mark_eV": -0.8}, "Rh 4d": {"electrons_per_atom": 8.3, "centre_eV": -3.42, "lower_mark_eV": -5.9, "upper_mark_eV": -1.5}, "Ge 4s": {"electrons_per_atom": 1.3, "centre_eV": -9.95, "lower_mark_eV": -11.4, "upper_mark_eV": -5.8}, "Ge 4p": {"electrons_per_atom": 2.9, "centre_eV": -4.33, "lower_mark_eV": -6.8, "upper_mark_eV": -1.3}, "B 2p": {"electrons_per_atom": 2.5, "centre_eV": -4.62, "lower_mark_eV": -6.4, "upper_mark_eV": -1.5}}, "states_at_the_fermi_level_per_eV_per_atom": 0.19, "mean_states_per_eV_per_atom_in_ranges_from_the_fermi_level": {"−1.5 to 0 eV": 0.37, "−0.3 to 0 eV": 0.17, "0 to 0.3 eV": 0.24, "0 to 1.5 eV": 0.55}, "shares_at_the_fermi_level_percent": {"Rh 4d": 52, "Sc 3d": 17, "B 2p": 10, "Ge 4p": 7, "Ge 4s": 3, "the rest": 12}, "states_at_the_fermi_level_per_eV_per_atom_of_its_element": {"Sc 3d": 0.16, "Rh 4d": 0.19, "Ge 4s": 0.056, "Ge 4p": 0.13, "B 2p": 0.093}}, "ground_state": {"method": "r²SCAN", "program": "our DFT code", "energy_above_hull_meV_per_atom": 0, "magnetic_order": "none"}, "notes_on_the_results": {"notes": ["Within 1.5 eV of the Fermi level the density of states, per eV and atom and averaged over about 0.1 eV, is highest (0.96) at the upper end of that range. Within 1.5 eV of the Fermi level it is lowest (0.17) at −0.10 eV."]}, "run_times": {"this_property": ["Our DFT code, r²SCAN single point with density of states (20 atoms, 176 k-points, 1,344-point k-mesh for the density of states): 39 s on 16 vCPUs (AMD EPYC)."]}}